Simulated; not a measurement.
{"formula": "Rb4BiF", "space_group": "Cmcm", "property": "band gap", "method": {"name": "HSE06, without phonons or spin–orbit coupling, but for the values that name the coupling", "program": "dft", "known_error": "In our tests on 56 compounds of Tl, Pb or Bi, HSE06 without spin–orbit coupling missed the measured gap by 0.5 eV on average, and was usually too wide."}, "notes": ["The change that spin–orbit coupling makes to the gap is from HSE06 made self-consistent with it.", "The gap with the coupling is the one to compare with measurement.", "In our tests on 16 gaps under 4 eV, HSE06 with the coupling was 0.2 eV narrower than measured on average, and it can be 1 eV narrower in an ionic crystal.", "Coordinates of k are in the reciprocal axes of the conventional cell.", "The remaining notes are on the crystal's structure and ground state.", "The ground state's two gaps alone don't show whether spin–orbit coupling has inverted the bands."], "caution": "Some of these results are doubtful; see the notes after them.", "values": {"band_gap_eV": 0.54, "gap_type": "indirect", "valence_top_at": "zone-boundary point k = (0, 1, 0)", "conduction_bottom_at": "Γ", "least_direct_gap_eV": 0.7, "least_direct_gap_at": "Γ", "band_gap_with_spin_orbit_eV": 0.32, "gap_type_with_spin_orbit": "direct, or nearly so", "least_direct_gap_with_spin_orbit_eV": 0.32}, "structure": {"cell": {"a": 5.999, "b": 19.37, "c": 7.857}, "sites": [["Rb", "4a", 0, 0, 0], ["Rb", "4c", 0, 0.4244, 0.25], ["Rb", "8f", 0, 0.1898, 0.4993], ["Bi", "4c", 0, 0.6246, 0.25], ["F", "4c", 0, 0.9045, 0.25]], "relaxed_in": "r²SCAN+rVV10", "starting_structure": "a calculated one from the Alexandria database"}, "ground_state": {"method": "r²SCAN+rVV10", "program": "dft", "energy_above_hull_meV_per_atom": 7, "band_gap_eV": 0.38, "band_gap_with_spin_orbit_eV": 0.23, "magnetic_order": "none"}, "notes_on_the_results": {"notes": ["In so narrow a gap the coupling may have inverted the bands, which this calculation doesn't check."]}, "run_times": {"this_property": ["HSE06 single point with band energies, 2 runs (12 atoms, 36 k-points, bands at 3 k-points): 20 to 29 s each on 32 vCPUs (Intel Xeon).", "HSE06 single point with band energies (12 atoms, 15 k-points, bands at 5 k-points): 21 s on 16 vCPUs (Intel Xeon).", "HSE06+SOC single point with band energies, 4 runs (12 atoms, 36 k-points): from 2.3 min (bands at 1 k-point) to 3.2 min (bands at 5 k-points) on 32 vCPUs (Intel Xeon), summing to 11 min.", "Together these used 6.4 vCPU-hours."]}}